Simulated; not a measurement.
{"formula": "YIr2", "space_group": "Fd-3m", "property": "relaxed structure and ground state", "method": {"name": "LDA", "program": "dft", "in_general": "The crystal is relaxed with density functional theory in a plane-wave PAW code, using LDA, the local density approximation, with spin. DFT starts from a learned potential's guess (PET-MAD or PET-OMat) where that lies near the starting structure, and from the starting structure too where the guess goes far. A few collinear magnetic orders are tried wherever a moment survives, and the relaxation keeps the starting symmetry unless such an order lowers it. All this is at 0 K, for perfectly ordered crystals, without zero-point energy, spin–orbit coupling, a Hubbard U or long-range dispersion forces.", "caveats": ["Its PAW files were made for PBE, and in tests two programs' LDA formation energies typically differed by 0.01 eV per atom, and by 0.02 in oxides."]}, "structure": {"origin_choice": 2, "cell": {"a": 7.444}, "sites": [["Y", "8a", 0.125, 0.125, 0.125], ["Ir", "16d", 0.5, 0.5, 0.5]], "relaxed_in": "LDA", "starting_structure": "a measured one from the Crystallography Open Database", "before_relaxation": {"space_group": "Fd-3m", "origin_choice": 2, "cell": {"a": 7.5}, "sites": [["Y", "8a", 0.125, 0.125, 0.125], ["Ir", "16d", 0.5, 0.5, 0.5]]}}, "values": {"volume_Å3_per_atom": 17.19, "density_g_per_cm3": 15.24, "formation_energy_eV_per_atom": -0.815, "band_gap_eV": 0.0, "magnetic_order": "none"}, "measured": ["Measured at an unlisted temperature: a = 7.500 Å (Compton and Matthias, Acta Crystallographica 12, 651, 1959; COD 2310885). The relaxed volume is 2.2% smaller."], "notes_on_the_results": {"notes": ["Relaxed YIr₂: space group Fd-3m, 6 atoms in the primitive cell, 17.19 Å³ per atom, 15.24 g/cm³", "Neighbours: Y has 12 Ir at 3.09 Å and 4 Y at 3.22 Å. Ir has 6 Ir at 2.63 Å and 6 Y at 3.09 Å [icosahedron].", "Formation energy: −0.815 eV per atom, from hcp Y (space group P6_3/mmc) and fcc Ir (space group Fm-3m).", "Magnetism: no moments. No lower state came from starting with parallel spins.", "Band gap (LDA): none, so it is a metal. The density of states at the Fermi level, averaged over about 0.1 eV, is 0.52 per eV per atom."]}, "run_times": {"this_calculation": ["LDA single point, 5 runs (6 atoms): from 4 s (7×7×7 k-mesh, light settings) to 7 s (7×7×7 k-mesh, spin-polarised, light settings) on 4 vCPUs (AMD EPYC), summing to 28 s.", "LDA relaxation (6 atoms, 7×7×7 k-mesh, 4 steps): 6 s on 4 vCPUs (AMD EPYC).", "LDA single point with band energies (6 atoms, 432 k-points, bands at 83 k-points): 7 s on 4 vCPUs (AMD EPYC).", "Together these used 2.7 vCPU-minutes."]}}